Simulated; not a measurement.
{"material": "Si₀.₀₃₁₂₅Ge₀.₉₆₈₇₅/In₀.₅₆₂₅Ga₀.₄₃₇₅P on GaAs(110)", "family": "junctions between semiconductors of different families", "design": {"substrate": "GaAs", "face": "110", "first": "Si0.03125Ge0.96875", "second": "In0.5625Ga0.4375P"}, "junction": "Si₀.₀₃₁₂₅Ge₀.₉₆₈₇₅/In₀.₅₆₂₅Ga₀.₄₃₇₅P on GaAs(110)", "substrate": "GaAs", "face": "110", "method": "VASP. Each layer is strained to the substrate's lattice and relaxed in r²SCAN+rVV10. Its band edges are HSE06's, plus the shift that spin–orbit coupling gives the valence edge in r²SCAN. A superlattice of the two, relaxed in r²SCAN, lines them up. An alloy's conduction edge is the centre of its lowest unfolded valley. Its valence edge comes from the centre of its cell's three top levels, split again by the standard three-band formula, with its parents' calculated splitting under this strain and the cell's own strength of spin–orbit coupling.", "check_against_measurements": {"summary": "Against 14 measured junctions between families, the barrier for holes missed by 0.38 eV on average and by up to 0.75. Ten have germanium or its tin alloy as one side, six of them from one laboratory, and all ten steps came out too large in size. Only two join a III–V to a II–VI, and both came out about 0.2 eV too small. The other two, with silicon and copper chloride, came out 0.6 eV too small, and silicon-rich layers were left out of these rules after that was seen. Ten were measured on (001), where the offset depends on the interface's make-up, and all were calculated on (110). Barriers for electrons missed by 0.34 on average, their changes were no better than predicting none, and the gaps weren't scored.", "properties": {"barrier for holes": {"bar": "missed, with values 0.38 eV off on average against a bar of 0.34, though its error in a change is 0.17 where predicting no change has 0.49", "least_change_taken_as_resolved": "0.65 eV"}}, "failed": {"barrier for electrons": "an error in a change of 0.34 eV, against a bar of 0.17 and 0.33 for predicting no change"}}, "limits": "The atoms are at rest and the interfaces abrupt. Each layer is taken as coherent and uniform, whether or not it could be grown so. This method's gaps are mostly too small, by up to about 0.3 eV in cubic III–V compounds, 0.5 in cubic II–VI ones and 0.9 in ZnO, so it can close a narrow gap that is really open. Real interfaces between families mix and dope each other, which is left out. Against the centre of the top levels in cells of 256 atoms, in r²SCAN without spin–orbit coupling, an alloy's valence edge was mostly within 0.04 eV, but up to 0.12 too low in alloys of very unlike anions, whose highest, partly localised level lay up to 0.18 above it. The small cell also mixes the valleys, so the conduction edge can lie 0.3 eV above the cell's lowest level, and is then uncertain by about 0.1.", "definition": "A barrier is the step in energy that a carrier meets in passing from the first layer into the second, as the mean of the superlattice's two interfaces. For electrons it is the second layer's conduction edge less the first's, and for holes the first layer's valence edge less the second's.", "barriers_eV": {"HSE06": {"electrons": 0.182, "holes": 0.882}, "HSE06 with spin–orbit coupling": {"electrons": 0.182, "holes": 0.948}}, "alignment_as_calculated": "of type I, with both carriers in the first layer, though its smaller barrier is near enough to zero for the method's error to change the type", "first_layer": {"material": "Si0.03125Ge0.96875", "cell": "one special quasirandom structure of 32 atoms", "unstrained_a_by_Vegards_law_A": 5.643, "mean_strain_in_plane_percent": 0.14, "strain_along_growth_axis_percent": -0.04, "mean_tensile_stress_in_plane_GPa": 0.2, "mean_bond_lengths_A": {"Ge–Ge": 2.448, "Si–Ge": 2.409}, "band_gap_eV": {"HSE06": 0.808, "HSE06 with spin–orbit coupling": 0.72}, "HSE06_valleys_above_conduction_edge_eV": {"L": [0.0, 0.0, 0.02, 0.02], "Γ": [0.15], "Δ": [0.23, 0.23, 0.23], "X": [0.4, 0.4, 0.39]}, "splitting_of_top_two_valence_bands_from_its_parents_under_this_strain_eV": 0.011, "small_cells_own_highest_level_above_the_valence_edge_eV": 0.0, "structure_before_relaxing": {"cell_A": [[7.992, 0.0, 0.0], [0.0, 11.302, 0.0], [0.0, 0.0, 7.974]], "symbols": ["Si", "Ge", "Ge", "Ge", "Ge", "Ge", "Ge", "Ge", "Ge", "Ge", "Ge", "Ge", "Ge", "Ge", "Ge", "Ge", "Ge", "Ge", "Ge", "Ge", "Ge", "Ge", "Ge", "Ge", "Ge", "Ge", "Ge", "Ge", "Ge", "Ge", "Ge", "Ge"], "positions_A": [[0.0, 0.0, 0.997], [0.0, 1.413, 2.99], [1.998, 2.826, 2.99], [1.998, 4.238, 0.997], [0.0, 0.0, 4.984], [0.0, 1.413, 6.977], [1.998, 2.826, 6.977], [1.998, 4.238, 4.984], [0.0, 5.651, 0.997], [0.0, 7.064, 2.99], [1.998, 8.476, 2.99], [1.998, 9.889, 0.997], [0.0, 5.651, 4.984], [0.0, 7.064, 6.977], [1.998, 8.476, 6.977], [1.998, 9.889, 4.984], [3.996, 0.0, 0.997], [3.996, 1.413, 2.99], [5.994, 2.826, 2.99], [5.994, 4.238, 0.997], [3.996, 0.0, 4.984], [3.996, 1.413, 6.977], [5.994, 2.826, 6.977], [5.994, 4.238, 4.984], [3.996, 5.651, 0.997], [3.996, 7.064, 2.99], [5.994, 8.476, 2.99], [5.994, 9.889, 0.997], [3.996, 5.651, 4.984], [3.996, 7.064, 6.977], [5.994, 8.476, 6.977], [5.994, 9.889, 4.984]]}, "structure_after_relaxing": {"cell_A": [[7.992, 0.0, 0.0], [0.0, 11.302, 0.0], [0.0, 0.0, 7.977]], "symbols": ["Si", "Ge", "Ge", "Ge", "Ge", "Ge", "Ge", "Ge", "Ge", "Ge", "Ge", "Ge", "Ge", "Ge", "Ge", "Ge", "Ge", "Ge", "Ge", "Ge", "Ge", "Ge", "Ge", "Ge", "Ge", "Ge", "Ge", "Ge", "Ge", "Ge", "Ge", "Ge"], "positions_A": [[-0.0, -0.001, 0.997], [-0.0, 1.39, 2.964], [1.993, 2.818, 2.987], [1.998, 4.239, 0.997], [0.0, -0.001, 4.986], [-0.0, 1.39, 7.008], [1.993, 2.818, 6.984], [1.993, 4.232, 4.986], [0.0, 5.65, 0.997], [-0.0, 7.065, 2.992], [1.993, 8.483, 2.987], [1.97, 9.913, 0.997], [-0.0, 5.65, 4.986], [0.0, 7.065, 6.98], [1.993, 8.483, 6.985], [1.997, 9.89, 4.986], [3.996, -0.001, 0.997], [3.996, 1.414, 2.991], [5.999, 2.818, 2.987], [5.994, 4.239, 0.997], [3.996, -0.0, 4.986], [3.996, 1.414, 6.981], [5.999, 2.818, 6.984], [5.999, 4.232, 4.986], [3.996, 5.651, 0.997], [3.996, 7.071, 2.988], [5.998, 8.483, 2.987], [6.021, 9.913, 0.997], [3.996, 5.65, 4.986], [3.996, 7.071, 6.984], [5.998, 8.483, 6.985], [5.994, 9.89, 4.986]]}}, "second_layer": {"material": "In0.5625Ga0.4375P", "cell": "one special quasirandom structure of 32 atoms", "unstrained_a_by_Vegards_law_A": 5.688, "mean_strain_in_plane_percent": -0.65, "strain_along_growth_axis_percent": 0.31, "mean_tensile_stress_in_plane_GPa": -1.1, "mean_bond_lengths_A": {"Ga–P": 2.372, "In–P": 2.524}, "band_gap_eV": {"HSE06": 1.872, "HSE06 with spin–orbit coupling": 1.851}, "HSE06_valleys_above_conduction_edge_eV": {"Γ": [0.0], "X": [0.41, 0.41, 0.26], "Δ": [0.44, 0.45, 0.28], "L": [0.42, 0.42, 0.31, 0.31]}, "splitting_of_top_two_valence_bands_from_its_parents_under_this_strain_eV": 0.037, "small_cells_own_highest_level_above_the_valence_edge_eV": 0.001, "structure_before_relaxing": {"cell_A": [[7.992, 0.0, 0.0], [0.0, 11.302, 0.0], [0.0, 0.0, 8.076]], "symbols": ["In", "P", "In", "P", "In", "P", "Ga", "P", "In", "P", "In", "P", "In", "P", "In", "P", "In", "P", "Ga", "P", "Ga", "P", "Ga", "P", "Ga", "P", "In", "P", "Ga", "P", "Ga", "P"], "positions_A": [[0.0, 0.0, 1.009], [0.0, 1.413, 3.028], [1.998, 2.826, 3.028], [1.998, 4.238, 1.009], [0.0, 0.0, 5.047], [0.0, 1.413, 7.066], [1.998, 2.826, 7.066], [1.998, 4.238, 5.047], [0.0, 5.651, 1.009], [0.0, 7.064, 3.028], [1.998, 8.476, 3.028], [1.998, 9.889, 1.009], [0.0, 5.651, 5.047], [0.0, 7.064, 7.066], [1.998, 8.476, 7.066], [1.998, 9.889, 5.047], [3.996, 0.0, 1.009], [3.996, 1.413, 3.028], [5.994, 2.826, 3.028], [5.994, 4.238, 1.009], [3.996, 0.0, 5.047], [3.996, 1.413, 7.066], [5.994, 2.826, 7.066], [5.994, 4.238, 5.047], [3.996, 5.651, 1.009], [3.996, 7.064, 3.028], [5.994, 8.476, 3.028], [5.994, 9.889, 1.009], [3.996, 5.651, 5.047], [3.996, 7.064, 7.066], [5.994, 8.476, 7.066], [5.994, 9.889, 5.047]]}, "structure_after_relaxing": {"cell_A": [[7.992, 0.0, 0.0], [0.0, 11.302, 0.0], [0.0, 0.0, 8.069]], "symbols": ["In", "P", "In", "P", "In", "P", "Ga", "P", "In", "P", "In", "P", "In", "P", "In", "P", "In", "P", "Ga", "P", "Ga", "P", "Ga", "P", "Ga", "P", "In", "P", "Ga", "P", "Ga", "P"], "positions_A": [[-0.047, 0.065, 0.969], [-0.11, 1.528, 3.025], [2.049, 2.86, 3.041], [2.104, 4.231, 0.896], [-0.037, 0.062, 5.08], [0.002, 1.639, 7.057], [2.053, 2.866, 7.039], [2.095, 4.262, 5.151], [-0.037, 5.601, 0.966], [0.006, 7.033, 3.031], [2.065, 8.454, 3.05], [1.999, 9.914, 1.014], [-0.034, 5.607, 5.078], [-0.105, 7.152, 7.045], [2.057, 8.459, 7.041], [2.107, 10.006, 5.045], [4.028, 0.06, 0.977], [4.103, 1.383, 3.128], [5.937, 2.845, 3.047], [5.885, 4.121, 1.009], [4.034, 0.051, 5.084], [3.998, 1.494, 6.966], [5.943, 2.855, 7.042], [5.901, 4.152, 5.044], [4.033, 5.584, 0.974], [4.001, 6.827, 3.026], [5.935, 8.452, 3.047], [5.974, 9.794, 0.9], [4.036, 5.591, 5.076], [4.105, 6.945, 7.059], [5.937, 8.449, 7.043], [5.884, 9.885, 5.155]]}}, "superlattice_before_relaxing": {"cell_A": [[7.992, 0.0, 0.0], [0.0, 11.302, 0.0], [0.0, 0.0, 32.093]], "symbols": ["Si", "Ge", "Ge", "Ge", "Ge", "Ge", "Ge", "Ge", "Ge", "Ge", "Ge", "Ge", "Ge", "Ge", "Ge", "Ge", "Ge", "Ge", "Ge", "Ge", "Ge", "Ge", "Ge", "Ge", "Ge", "Ge", "Ge", "Ge", "Ge", "Ge", "Ge", "Ge", "Si", "Ge", "Ge", "Ge", "Ge", "Ge", "Ge", "Ge", "Ge", "Ge", "Ge", "Ge", "Ge", "Ge", "Ge", "Ge", "Ge", "Ge", "Ge", "Ge", "Ge", "Ge", "Ge", "Ge", "Ge", "Ge", "Ge", "Ge", "Ge", "Ge", "Ge", "Ge", "In", "P", "In", "P", "In", "P", "Ga", "P", "In", "P", "In", "P", "In", "P", "In", "P", "In", "P", "Ga", "P", "Ga", "P", "Ga", "P", "Ga", "P", "In", "P", "Ga", "P", "Ga", "P", "In", "P", "In", "P", "In", "P", "Ga", "P", "In", "P", "In", "P", "In", "P", "In", "P", "In", "P", "Ga", "P", "Ga", "P", "Ga", "P", "Ga", "P", "In", "P", "Ga", "P", "Ga", "P"], "positions_A": [[7.992, 11.301, 0.997], [-0.0, 1.39, 2.964], [1.993, 2.818, 2.987], [1.998, 4.239, 0.997], [0.0, 11.301, 4.986], [7.992, 1.39, 7.008], [1.993, 2.818, 6.984], [1.993, 4.232, 4.986], [0.0, 5.65, 0.997], [7.992, 7.065, 2.992], [1.993, 8.483, 2.987], [1.97, 9.913, 0.997], [7.992, 5.65, 4.986], [0.0, 7.065, 6.98], [1.993, 8.483, 6.985], [1.997, 9.89, 4.986], [3.996, 11.301, 0.997], [3.996, 1.414, 2.991], [5.999, 2.818, 2.987], [5.994, 4.239, 0.997], [3.996, 11.302, 4.986], [3.996, 1.414, 6.981], [5.999, 2.818, 6.984], [5.999, 4.232, 4.986], [3.996, 5.651, 0.997], [3.996, 7.071, 2.988], [5.998, 8.483, 2.987], [6.021, 9.913, 0.997], [3.996, 5.65, 4.986], [3.996, 7.071, 6.984], [5.998, 8.483, 6.985], [5.994, 9.89, 4.986], [7.992, 11.301, 8.975], [-0.0, 1.39, 10.941], [1.993, 2.818, 10.965], [1.998, 4.239, 8.975], [0.0, 11.301, 12.963], [7.992, 1.39, 14.985], [1.993, 2.818, 14.962], [1.993, 4.232, 12.963], [0.0, 5.65, 8.975], [7.992, 7.065, 10.969], [1.993, 8.483, 10.965], [1.97, 9.913, 8.975], [7.992, 5.65, 12.963], [0.0, 7.065, 14.957], [1.993, 8.483, 14.962], [1.997, 9.89, 12.963], [3.996, 11.301, 8.975], [3.996, 1.414, 10.968], [5.999, 2.818, 10.965], [5.994, 4.239, 8.975], [3.996, 11.302, 12.963], [3.996, 1.414, 14.958], [5.999, 2.818, 14.962], [5.999, 4.232, 12.963], [3.996, 5.651, 8.975], [3.996, 7.071, 10.965], [5.998, 8.483, 10.965], [6.021, 9.913, 8.975], [3.996, 5.65, 12.963], [3.996, 7.071, 14.961], [5.998, 8.483, 14.962], [5.994, 9.89, 12.963], [7.944, 0.065, 16.924], [7.881, 1.528, 18.98], [2.049, 2.86, 18.996], [2.104, 4.231, 16.851], [7.954, 0.062, 21.034], [0.002, 1.639, 23.012], [2.053, 2.866, 22.994], [2.095, 4.262, 21.106], [7.955, 5.601, 16.92], [0.006, 7.033, 18.986], [2.065, 8.454, 19.005], [1.999, 9.914, 16.969], [7.958, 5.607, 21.033], [7.887, 7.152, 23.0], [2.057, 8.459, 22.996], [2.107, 10.006, 21.0], [4.028, 0.06, 16.932], [4.103, 1.383, 19.083], [5.937, 2.845, 19.002], [5.885, 4.121, 16.963], [4.034, 0.051, 21.038], [3.998, 1.494, 22.921], [5.943, 2.855, 22.996], [5.901, 4.152, 20.999], [4.033, 5.584, 16.928], [4.001, 6.827, 18.981], [5.935, 8.452, 19.001], [5.974, 9.794, 16.855], [4.036, 5.591, 21.031], [4.105, 6.945, 23.013], [5.937, 8.449, 22.997], [5.884, 9.885, 21.11], [7.944, 0.065, 24.993], [7.881, 1.528, 27.049], [2.049, 2.86, 27.065], [2.104, 4.231, 24.92], [7.954, 0.062, 29.103], [0.002, 1.639, 31.081], [2.053, 2.866, 31.063], [2.095, 4.262, 29.175], [7.955, 5.601, 24.989], [0.006, 7.033, 27.055], [2.065, 8.454, 27.074], [1.999, 9.914, 25.038], [7.958, 5.607, 29.102], [7.887, 7.152, 31.069], [2.057, 8.459, 31.065], [2.107, 10.006, 29.069], [4.028, 0.06, 25.001], [4.103, 1.383, 27.152], [5.937, 2.845, 27.071], [5.885, 4.121, 25.032], [4.034, 0.051, 29.107], [3.998, 1.494, 30.99], [5.943, 2.855, 31.065], [5.901, 4.152, 29.068], [4.033, 5.584, 24.998], [4.001, 6.827, 27.05], [5.935, 8.452, 27.07], [5.974, 9.794, 24.924], [4.036, 5.591, 29.1], [4.105, 6.945, 31.083], [5.937, 8.449, 31.067], [5.884, 9.885, 29.179]]}, "superlattice_after_relaxing": {"cell_A": [[7.992, 0.0, 0.0], [0.0, 11.302, 0.0], [0.0, 0.0, 32.093]], "symbols": ["Si", "Ge", "Ge", "Ge", "Ge", "Ge", "Ge", "Ge", "Ge", "Ge", "Ge", "Ge", "Ge", "Ge", "Ge", "Ge", "Ge", "Ge", "Ge", "Ge", "Ge", "Ge", "Ge", "Ge", "Ge", "Ge", "Ge", "Ge", "Ge", "Ge", "Ge", "Ge", "Si", "Ge", "Ge", "Ge", "Ge", "Ge", "Ge", "Ge", "Ge", "Ge", "Ge", "Ge", "Ge", "Ge", "Ge", "Ge", "Ge", "Ge", "Ge", "Ge", "Ge", "Ge", "Ge", "Ge", "Ge", "Ge", "Ge", "Ge", "Ge", "Ge", "Ge", "Ge", "In", "P", "In", "P", "In", "P", "Ga", "P", "In", "P", "In", "P", "In", "P", "In", "P", "In", "P", "Ga", "P", "Ga", "P", "Ga", "P", "Ga", "P", "In", "P", "Ga", "P", "Ga", "P", "In", "P", "In", "P", "In", "P", "Ga", "P", "In", "P", "In", "P", "In", "P", "In", "P", "In", "P", "Ga", "P", "Ga", "P", "Ga", "P", "Ga", "P", "In", "P", "Ga", "P", "Ga", "P"], "positions_A": [[7.97, 11.43, 0.969], [-0.014, 1.53, 2.929], [1.982, 2.968, 2.96], [2.003, 4.311, 0.921], [-0.003, 11.436, 4.946], [7.986, 1.536, 6.961], [1.99, 2.962, 6.96], [1.988, 4.373, 4.96], [-0.021, 5.714, 0.981], [7.987, 7.198, 2.942], [1.984, 8.633, 2.981], [1.962, 10.071, 1.016], [7.99, 5.795, 4.944], [-0.005, 7.207, 6.937], [1.991, 8.62, 6.985], [1.992, 10.019, 4.988], [4.012, 11.405, 0.987], [3.997, 1.575, 2.946], [5.999, 2.969, 2.977], [5.984, 4.278, 0.92], [3.989, 11.436, 4.93], [3.991, 1.555, 6.925], [5.991, 2.965, 6.966], [5.993, 4.385, 4.968], [4.012, 5.715, 0.945], [3.994, 7.222, 2.906], [6.001, 8.632, 2.955], [6.02, 9.988, 0.92], [3.987, 5.798, 4.923], [3.99, 7.206, 6.943], [5.991, 8.621, 6.964], [5.99, 10.025, 4.963], [7.986, 11.444, 8.921], [-0.003, 1.514, 10.89], [1.986, 2.949, 10.947], [1.993, 4.377, 8.957], [-0.0, 11.443, 12.917], [7.992, 1.557, 14.901], [2.014, 2.94, 14.897], [1.994, 4.396, 12.928], [-0.006, 5.789, 8.924], [7.988, 7.212, 10.904], [1.987, 8.631, 10.958], [1.967, 10.06, 8.965], [7.99, 5.802, 12.885], [-0.005, 7.152, 14.894], [2.02, 8.515, 14.927], [2.004, 10.023, 12.976], [3.994, 11.445, 8.919], [3.993, 1.551, 10.91], [5.999, 2.949, 10.973], [5.989, 4.373, 8.972], [3.992, 11.444, 12.898], [3.995, 1.533, 14.886], [5.977, 2.937, 14.948], [5.993, 4.398, 12.965], [3.993, 5.79, 8.946], [3.993, 7.225, 10.934], [5.997, 8.632, 10.951], [6.017, 10.056, 8.952], [3.992, 5.802, 12.932], [4.005, 7.066, 15.029], [5.974, 8.516, 14.911], [5.985, 10.031, 12.968], [7.971, -0.043, 16.928], [7.889, 1.379, 19.016], [2.053, 2.705, 19.024], [2.092, 4.148, 16.911], [7.958, -0.078, 21.075], [0.007, 1.491, 23.058], [2.054, 2.724, 23.026], [2.099, 4.114, 21.135], [7.965, 5.556, 16.932], [0.008, 6.903, 19.05], [2.07, 8.308, 18.997], [2.004, 9.742, 16.915], [7.96, 5.457, 21.082], [7.89, 7.009, 23.046], [2.057, 8.32, 22.989], [2.111, 9.871, 20.99], [4.012, -0.036, 16.936], [4.102, 1.226, 19.127], [5.937, 2.689, 19.025], [5.894, 4.069, 17.034], [4.038, -0.084, 21.089], [4.0, 1.351, 22.973], [5.95, 2.708, 23.023], [5.903, 4.001, 21.026], [4.016, 5.53, 16.983], [4.001, 6.687, 19.065], [5.935, 8.305, 19.041], [5.985, 9.706, 16.92], [4.04, 5.443, 21.092], [4.108, 6.811, 23.052], [5.943, 8.311, 23.027], [5.887, 9.749, 21.142], [7.951, -0.077, 25.046], [7.887, 1.399, 27.101], [2.053, 2.727, 27.082], [2.108, 4.097, 24.943], [7.962, -0.081, 29.148], [0.003, 1.442, 31.197], [2.043, 2.751, 31.134], [2.098, 4.101, 29.206], [7.962, 5.468, 25.045], [0.012, 6.885, 27.127], [2.072, 8.306, 27.075], [2.003, 9.767, 25.04], [7.962, 5.459, 29.184], [7.893, 7.046, 31.147], [2.036, 8.437, 31.11], [2.111, 9.882, 29.044], [4.027, -0.081, 25.056], [4.109, 1.255, 27.203], [5.942, 2.713, 27.069], [5.893, 3.988, 25.043], [4.041, -0.084, 29.161], [4.001, 1.354, 31.082], [5.957, 2.749, 31.091], [5.908, 3.994, 29.068], [4.038, 5.445, 25.024], [4.007, 6.68, 27.071], [5.942, 8.306, 27.083], [5.978, 9.657, 24.95], [4.04, 5.443, 29.116], [4.093, 6.929, 31.015], [5.953, 8.418, 31.121], [5.896, 9.754, 29.171]]}, "run_times": ["r²SCAN+rVV10 relaxation of a strained layer in VASP, 2 runs (32 atoms): 1,061 to 2,545 s each on 16 vCPUs (AMD EPYC).", "r²SCAN and HSE06 levels of a strained layer in VASP, 2 runs (32 atoms): 1,947 to 3,695 s each on 16 vCPUs (AMD EPYC).", "r²SCAN levels of a strained layer, without and with spin–orbit coupling, in VASP, 2 runs (32 atoms): 590 to 859 s each on 16 vCPUs (Intel Xeon).", "r²SCAN relaxation of the superlattice in VASP (128 atoms): 2,971 s on 60 vCPUs (AMD EPYC)."]}